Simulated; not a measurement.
{"formula": "HgZnSe2", "space_group": "P-4m2", "property": "electronic permittivity and Born charges", "method": {"name": "HSE06 perturbation theory, with the ions held, on the structure from r²SCAN+rVV10", "program": "dft", "known_error": "In our tests of HSE06 on 19 crystals without moments, the electronic permittivity was typically 2% from the measured one, and at worst 35% too low."}, "notes": ["The indices and the reflectance, at normal incidence, hold well below the gap and above the vibrations, and the polarisability is by Clausius and Mossotti's relation. A single permittivity is a mean over directions, and the single index and the reflectance follow from the mean electronic permittivity. The principal indices are listed lowest first, and the birefringence is their spread.", "Tensors have x along a and y in the plane of a and b, and a Born tensor is that of the atom at its site's listed position, with a row for each direction of the field.", "The structure's stability wasn't tested in HSE06.", "The values leave out spin–orbit coupling."], "caution": "Some of these results are doubtful; see the notes after them.", "structure": {"cell": {"a": 4.135, "c": 5.965}, "sites": [["Hg", "1a", 0, 0, 0], ["Zn", "1c", 0.5, 0.5, 0.5], ["Se", "2g", 0, 0.5, 0.2772]], "relaxed_in": "r²SCAN+rVV10", "starting_structure": "a calculated one from the Open Quantum Materials Database"}, "values": {"electronic_permittivity": 7.77, "refractive_index": 2.79, "principal_refractive_indices": [2.783, 2.789, 2.789], "birefringence": 0.006, "reflectance_below_the_gap": 0.223, "electronic_polarisability_Å3_per_formula_unit": 16.9, "electronic_permittivity_tensor": [[7.78, 0, 0], [0, 7.78, 0], [0, 0, 7.74]], "born_charges_e": [{"site": "Hg", "mean": 2.75, "tensor": [[2.74, 0, 0], [0, 2.74, 0], [0, 0, 2.77]]}, {"site": "Zn", "mean": 2.12, "tensor": [[2.15, 0, 0], [0, 2.15, 0], [0, 0, 2.06]]}, {"site": "Se", "mean": -2.43, "tensor": [[-2.39, 0, 0], [0, -2.5, 0], [0, 0, -2.41]]}]}, "ground_state": {"method": "r²SCAN+rVV10", "program": "dft", "energy_above_hull_meV_per_atom": 27, "magnetic_order": "none"}, "notes_on_the_results": {"notes": ["The field's first k-mesh was too coarse, so HSE06's response is from a finer one.", "Where the gap without exact exchange is narrow or closed, as it is here, HSE06's electronic permittivity can be far off.", "The remaining notes are on the crystal's structure and ground state.", "Another structure of this formula, one from Alexandria in space group I-42d, lies 11 meV per atom below the crystal.", "In r²SCAN+rVV10, a gap as narrow as this crystal's is often half the real one, or less."]}, "run_times": {"this_property": ["HSE06 single point (4 atoms, 72 k-points): 8 s on 16 vCPUs (AMD EPYC).", "HSE06 DFPT permittivity and Born charges with their ground state (4 atoms, 72 k-points): 2.7 min on 16 vCPUs (AMD EPYC).", "HSE06 DFPT permittivity and Born charges with their ground state (4 atoms, 432 k-points, 1,344-point non-uniform k-mesh for the field's response in a reduced basis, 3×3×3 k-mesh for the exact exchange in that response): 12 min on 32 vCPUs (AMD EPYC).", "Together these used 7.2 vCPU-hours."]}}